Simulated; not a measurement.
{"formula": "Ba2PN3", "space_group": "P-1", "property": "Seebeck coefficient against doping and temperature", "of": {"carriers": "electrons"}, "method": {"name": "Boltzmann equation at a constant relaxation time, on r²SCAN's bands with spin–orbit coupling", "program": "The DFT code and BoltzTraP2 26.3.1", "known_error": "In our only tests with gaps over 1 eV in r²SCAN, on three oxides and TiCoSb, whose gaps reach 2.2 eV, it fell short of all 14 measured coefficients, typically by a third."}, "notes": ["BoltzTraP2 interpolated the bands from 516 k-points that symmetry leaves distinct, and misses further points near the edges by about 1 meV.", "Each mass is that of one parabolic band with as many electrons and the same conductivity or Seebeck coefficient.", "The values without an axis are for grains of all orientations side by side. In so low a symmetry the axes are the conductivity's principal ones, which are found anew at each doping and temperature.", "While one sign of carrier conducts, the coefficient depends on how the relaxation time changes with energy, and not on its length. The second set of values has scattering in proportion to the density of states, which in doped crystals missed measurements by more, nearly always falling short, and sometimes had the wrong sign.", "The highest power factor is sought among the dopings of 10¹⁷ to 10²¹ per cm³ that give the coefficient the carriers' own sign, and leave the Fermi level within 0.5 eV of the gap.", "Doping only moves the Fermi level in the static crystal's bands, which is crude at 10²¹ per cm³. Phonon drag and polarons are left out, and whether the crystal can be so doped or so heated isn't calculated.", "The remaining notes are on the crystal's structure and ground state.", "The gap in r²SCAN is typically 20 to 30% too narrow, by our tests."], "structure": {"cell": {"a": 5.942, "b": 6.208, "c": 6.973, "alpha": 72.72, "beta": 66.41, "gamma": 62.31}, "sites": [["Ba", "2i", 0.0752, 0.1921, 0.1602], ["Ba", "2i", 0.3289, 0.5605, 0.3028], ["P", "2i", 0.3744, 0.0552, 0.6797], ["N", "2i", 0.1817, 0.3365, 0.7266], ["N", "2i", 0.3166, 0.9616, 0.4979], ["N", "2i", 0.3914, 0.8489, 0.887]], "relaxed_in": "r²SCAN", "starting_structure": "a guess, made by putting other elements into another crystal's structure, and relaxing or resizing it with learned potentials"}, "values": {"net_doping_per_cm3": [1e+18, 1e+19, 1e+20, 1e+21], "seebeck_coefficient_microvolt_per_K": {"300 K": [-528, -333, -162, -52], "600 K": [-638, -441, -251, -99], "900 K": [-700, -502, -308, -137]}, "seebeck_coefficient_with_scattering_by_density_of_states_microvolt_per_K": {"300 K": [-442, -250, -100, -19], "600 K": [-558, -361, -178, -48], "900 K": [-623, -425, -234, -79]}, "seebeck_coefficient_by_axis_microvolt_per_K": {"best conducting": {"300 K": [-518, -324, -156, -50], "600 K": [-632, -434, -245, -97], "900 K": [-695, -497, -303, -135]}, "second": {"300 K": [-534, -339, -162, -50], "600 K": [-634, -436, -245, -95], "900 K": [-690, -492, -298, -138]}, "third": {"300 K": [-561, -365, -185, -62], "600 K": [-672, -474, -281, -111], "900 K": [-732, -534, -337, -142]}}, "conductivity_over_relaxation_time_1e18_per_ohm_m_s": {"300 K": [0.036, 0.36, 3.4, 29], "600 K": [0.033, 0.32, 3.2, 27], "900 K": [0.029, 0.29, 2.9, 26]}, "conductivity_over_relaxation_time_by_axis_1e18_per_ohm_m_s": {"best conducting": {"300 K": [0.065, 0.64, 5.8, 45], "600 K": [0.054, 0.54, 5.2, 43], "900 K": [0.048, 0.48, 4.7, 40]}, "second": {"300 K": [0.032, 0.32, 3.1, 25], "600 K": [0.029, 0.29, 2.8, 23], "900 K": [0.025, 0.25, 2.4, 21]}, "third": {"300 K": [0.012, 0.13, 1.4, 16], "600 K": [0.015, 0.15, 1.5, 16], "900 K": [0.016, 0.16, 1.6, 15]}}, "fermi_level_above_the_conduction_band_bottom_eV": {"300 K": [-0.09, -0.03, 0.05, 0.22], "600 K": [-0.24, -0.12, 0.01, 0.21], "900 K": [-0.43, -0.25, -0.06, 0.18]}, "conductivity_mass_in_electron_masses": {"300 K": [0.78, 0.78, 0.82, 0.99], "600 K": [0.87, 0.87, 0.89, 1.0], "900 K": [0.96, 0.96, 0.97, 1.1]}, "seebeck_mass_in_electron_masses": {"300 K": [1.3, 1.3, 1.5, 1.8], "600 K": [1.5, 1.5, 1.6, 1.8], "900 K": [1.7, 1.7, 1.7, 1.8]}, "highest_power_factor_over_relaxation_time_1e10_W_per_m_K2_s": {"300 K": 9.6, "600 K": 28, "900 K": 48}, "doping_at_that_power_factor_per_cm3": {"300 K": 2e+20, "600 K": 6e+20, "900 K": 9e+20}, "seebeck_coefficient_at_that_power_factor_microvolt_per_K": {"300 K": -118, "600 K": -128, "900 K": -142}, "gap_of_these_bands_eV": 2.23}, "ground_state": {"method": "r²SCAN", "program": "dft", "energy_above_hull_meV_per_atom": 0, "magnetic_order": "none"}, "notes_on_the_results": {"notes": ["The bands have a gap of 2.23 eV, against a gap of 2.23 eV without spin–orbit coupling.", "Within 0.3 eV of their bottom, the conduction bands have minima at the zone-boundary point k = (0, 0.5, 0.5) (one valley) and at the zone-boundary point k = (0, 0.5, 0.5) (one valley, 0.04 eV higher). Here k is in the reciprocal axes of the conventional cell. Valleys with a barrier of under 15 meV between them count as one."]}, "run_times": {"this_property": ["r²SCAN+SOC single point with band energies, 3 runs (12 atoms, 48 k-points): from 32 s (bands at 148 k-points) to 46 s (bands at 298 k-points) on 16 vCPUs (Intel Xeon), summing to 2.0 min.", "BoltzTraP2, band interpolation and Boltzmann transport (12 atoms, 10 bands, 516 irreducible k-points): 11 s on 4 vCPUs (Intel Xeon).", "BoltzTraP2, band interpolation and search for valleys (12 atoms, 10 bands, 516 irreducible k-points): 6 s on 4 vCPUs (Intel Xeon).", "Together these used 33 vCPU-minutes."]}}